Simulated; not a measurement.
{"formula": "Cu2HgSiTe3Se", "space_group": "Cm", "property": "Seebeck coefficient against doping and temperature", "of": {"carriers": "electrons"}, "method": {"name": "Boltzmann equation at a constant relaxation time, on HSE06's bands with spin–orbit coupling, as our own script fitted them to its levels and r²SCAN's", "program": "Our DFT code and BoltzTraP2 26.3.1", "known_error": "In our tests on five undoped semimetals at 300 K, it had the wrong sign in two, and missed the measured coefficients by 8 to 79 μV/K, while it gave another, Fe₂VAl, a false gap of about 1 eV. In later tests with our DFT code on ScAs and WSi₂, whose bands overlap by over 1 eV, it had the right signs, and missed their small coefficients by up to 7 μV/K. In our tests on 16 doped crystals with gaps under 1 eV in r²SCAN, it missed 66 measured coefficients by 20 μV/K in the median, and nine in ten by under 70."}, "notes": ["BoltzTraP2 interpolated the bands from 462 k-points that symmetry leaves distinct, and misses further points near the edges by about 1 meV.", "The undoped values hang on the gap, and the coefficient above all on the assumption that electrons and holes have the same relaxation time. At 300 and 600 K they hold only for a perfect crystal, since a real one's defects can outnumber so few carriers. At 300 K the coefficient can be tens of μV/K off, since the sums count no state over 18 kT from the Fermi level.", "Each mass is that of one parabolic band with as many electrons and the same conductivity or Seebeck coefficient. Those are of the electrons alone, and count the undoped crystal's own among them.", "The values without an axis are for grains of all orientations side by side. In so low a symmetry the axes are the conductivity's principal ones, which are found anew at each doping and temperature.", "While one sign of carrier conducts, the coefficient depends on how the relaxation time changes with energy, and not on its length. The second set of values has scattering in proportion to the density of states, which in doped crystals missed measurements by more, nearly always falling short, and sometimes had the wrong sign.", "Doping only moves the Fermi level in the static crystal's bands, which is crude at 10²¹ per cm³. Phonon drag and polarons are left out, and whether the crystal can be so doped or so heated isn't calculated.", "The remaining notes are on the crystal's structure and ground state.", "r²SCAN+rVV10 puts Cu's and Ag's filled d levels too high, so such a compound's gap is typically 0.6 to 1.1 eV too narrow, and can close.", "With spin–orbit coupling a gap in r²SCAN+rVV10 is usually too narrow, so it needn't be nearer the real one than the gap without."], "caution": "Some of these results are doubtful; see the notes after them.", "values": {"net_doping_per_cm3": [1e+18, 1e+19, 1e+20, 1e+21], "seebeck_coefficient_microvolt_per_K": {"300 K": [-276, -117, -42, null], "600 K": [-385, -206, -85, null], "900 K": [-343, -269, -126, null]}, "seebeck_coefficient_with_scattering_by_density_of_states_microvolt_per_K": {"300 K": [-220, -63, -11, null], "600 K": [-308, -130, -25, null], "900 K": [-326, -181, -45, null]}, "seebeck_coefficient_by_axis_microvolt_per_K": {"best conducting": {"300 K": [-279, -119, -43, null], "600 K": [-388, -208, -86, null], "900 K": [-359, -271, -127, null]}, "second": {"300 K": [-272, -113, -41, null], "600 K": [-380, -201, -88, null], "900 K": [-354, -268, -133, null]}, "third": {"300 K": [-277, -120, -39, null], "600 K": [-387, -207, -78, null], "900 K": [-294, -263, -112, null]}}, "conductivity_over_relaxation_time_1e18_per_ohm_m_s": {"300 K": [0.16, 1.5, 12, null], "600 K": [0.15, 1.4, 12, null], "900 K": [0.19, 1.3, 11, null]}, "conductivity_over_relaxation_time_by_axis_1e18_per_ohm_m_s": {"best conducting": {"300 K": [0.21, 2.0, 18, null], "600 K": [0.2, 2.0, 17, null], "900 K": [0.26, 1.9, 16, null]}, "second": {"300 K": [0.16, 1.4, 11, null], "600 K": [0.14, 1.3, 11, null], "900 K": [0.18, 1.3, 11, null]}, "third": {"300 K": [0.099, 0.95, 8.1, null], "600 K": [0.094, 0.92, 7.7, null], "900 K": [0.13, 0.85, 7.1, null]}}, "undoped_seebeck_coefficient_microvolt_per_K": {"300 K": -240, "600 K": -201, "900 K": -167}, "undoped_seebeck_coefficient_with_scattering_by_density_of_states_microvolt_per_K": {"300 K": -655, "600 K": -425, "900 K": -319}, "undoped_seebeck_coefficient_by_axis_microvolt_per_K": {"best conducting": {"300 K": 15, "600 K": -147, "900 K": -171}, "second": {"300 K": -453, "600 K": -276, "900 K": -201}, "third": {"300 K": -504, "600 K": -210, "900 K": -118}}, "undoped_conductivity_over_relaxation_time_1e18_per_ohm_m_s": {"300 K": 9.6e-06, "600 K": 0.0085, "900 K": 0.11}, "undoped_conductivity_over_relaxation_time_by_axis_1e18_per_ohm_m_s": {"best conducting": {"300 K": 1.4e-05, "600 K": 0.012, "900 K": 0.16}, "second": {"300 K": 8.5e-06, "600 K": 0.0076, "900 K": 0.1}, "third": {"300 K": 6.5e-06, "600 K": 0.0061, "900 K": 0.084}}, "undoped_carriers_of_each_sign_per_cm3": {"300 K": 38000000000000.0, "600 K": 4e+16, "900 K": 6e+17}, "fermi_level_above_the_conduction_band_bottom_eV": {"300 K": [-0.01, 0.08, 0.31, null], "600 K": [-0.09, 0.05, 0.29, null], "900 K": [-0.18, -0.01, 0.26, null]}, "conductivity_mass_in_electron_masses": {"300 K": [0.18, 0.19, 0.23, null], "600 K": [0.19, 0.2, 0.23, null], "900 K": [0.21, 0.21, 0.25, null]}, "seebeck_mass_in_electron_masses": {"300 K": [0.18, 0.2, 0.3, null], "600 K": [0.22, 0.23, 0.32, null], "900 K": [0.26, 0.27, 0.34, null]}, "highest_power_factor_over_relaxation_time_1e10_W_per_m_K2_s": {"300 K": 2.8, "600 K": 10, "900 K": 22}, "doping_at_that_power_factor_per_cm3": {"300 K": 3e+20, "600 K": 3e+20, "900 K": 4e+20}, "seebeck_coefficient_at_that_power_factor_microvolt_per_K": {"300 K": -30, "600 K": -57, "900 K": -80}, "with_a_coefficient_of_at_least_100_microvolt_per_K": {"highest_power_factor_over_relaxation_time_1e10_W_per_m_K2_s": {"300 K": 2.1, "600 K": 8.4, "900 K": 20}, "doping_at_that_power_factor_per_cm3": {"300 K": 1e+19, "600 K": 7e+19, "900 K": 2e+20}, "seebeck_coefficient_at_that_power_factor_microvolt_per_K": {"300 K": -100, "600 K": -101, "900 K": -101}}, "gap_of_these_bands_eV": 0.59}, "structure": {"cell": {"a": 8.51, "b": 8.543, "c": 7.121, "beta": 126.05}, "sites": [["Cu", "4b", 0, 0.2365, 0], ["Hg", "2a", 0.5011, 0, 0.4891], ["Si", "2a", 0.0069, 0, 0.4757], ["Te", "2a", 0.6368, 0, 0.2091], ["Te", "4b", 0.1328, 0.2275, 0.7585], ["Se", "2a", 0.0989, 0, 0.2275]], "relaxed_in": "r²SCAN+rVV10", "starting_structure": "a calculated one from the Open Quantum Materials Database"}, "ground_state": {"method": "r²SCAN+rVV10", "program": "our DFT code", "energy_above_hull_meV_per_atom": 23, "magnetic_order": "none"}, "repeats": [{"of": "Boltzmann transport at a constant relaxation time", "report": ["Where the record gives no value, any figure that this repeat has for it isn't a value either.", "VASP repeated HSE06, without spin–orbit coupling and on a coarser k-mesh, at 25 of the fit's k-points, chiefly those near the carriers' band edges. Its levels near the edges there differ from our DFT code's by up to 27 meV, and the fit was made again with those differences added. What the finer mesh and the coupling do to the bands is still our DFT code's, and is unchecked. The interpolation, the sums and what is assumed of the scattering are the same for both codes.", "The bands then have a gap of 0.57 eV.", "At the same dopings, the Seebeck coefficients in μV/K are −278, −119, −41 and none at 300 K; −386, −206, −84 and none at 600 K; −330, −268, −126 and none at 900 K.", "Undoped, the coefficient is −231 at 300 K; −198 at 600 K; −166 at 900 K.", "The doped conductivities over the relaxation time, in 10¹⁸/(Ω m s), are 0.16, 1.5, 12 and none at 300 K; 0.15, 1.4, 12 and none at 600 K; 0.2, 1.3, 11 and none at 900 K."], "run_times": {"this_calculation": ["Our DFT code, HSE06 single point with band energies, 5 runs (8 atoms, 12 k-points, bands at 5 k-points): 19 to 24 s each on 16 vCPUs (AMD EPYC), summing to 1.8 min.", "BoltzTraP2, band interpolation and Boltzmann transport (8 atoms, 8 bands, 462 irreducible k-points): 19 s on 4 vCPUs (AMD EPYC).", "BoltzTraP2, band interpolation and search for valleys (8 atoms, 8 bands, 462 irreducible k-points): 17 s on 4 vCPUs (AMD EPYC)."]}}], "notes_on_the_results": {"notes": ["The bands are r²SCAN's, corrected by a fit to HSE06's own levels at 39 k-points. Near the edges the fit misses a point that is left out of it by about 6 meV, on average.", "The bands have a gap of 0.59 eV, against a gap of 0.07 eV in r²SCAN with spin–orbit coupling. HSE06 was made self-consistent on a thin k-mesh, which can widen a narrow gap by about 0.05 eV.", "Within 0.3 eV of their bottom, the conduction bands have minima at the zone-boundary point k = (1, 0, −0.5) (one valley) and at Γ (one valley, 0.11 eV higher). Here k is in the reciprocal axes of the conventional cell. Valleys with a barrier of under 15 meV between them count as one.", "The undoped crystal's own electrons and holes change the coefficient by 10 μV/K or more up to 10¹⁸ per cm³ at 900 K, and the second set's often at heavier doping and lower temperature too. Those values hang on the gap, and on giving electrons and holes the same relaxation time.", "A null Seebeck coefficient at one doping is where the Fermi level would lie over 0.5 eV beyond the gap, which wasn't calculated.", "The highest power factor is sought among the dopings of 10¹⁷ to 10²¹ per cm³ that give the coefficient the carriers' own sign, and leave the Fermi level within 0.5 eV of the gap. At 300, 600 and 900 K it is still rising at one of those limits. At 300, 600 and 900 K its coefficient is under 100 μV/K in size, so the carriers' own conduction of heat would leave a poor thermoelectric."]}, "run_times": {"this_property": ["Our DFT code, r²SCAN single point, 2 runs (8 atoms): 12 s (48 k-points) and 28 s (200 k-points) on 4 vCPUs (AMD EPYC).", "Our DFT code, r²SCAN single point with band energies (8 atoms, 5×5×5 k-mesh, bands at 172 k-points): 15 s on 16 vCPUs (AMD EPYC).", "Our DFT code, r²SCAN single point with band energies, 2 runs (8 atoms, 5×5×5 k-mesh): 20 s (bands at 10 k-points) and 20 s (bands at 5 k-points) on 4 vCPUs (AMD EPYC).", "Our DFT code, r²SCAN+SOC single point with band energies, 9 runs (8 atoms, 100 k-points): from 22 s (bands at 7 k-points) to 83 s (bands at 74 k-points) on 16 vCPUs, summing to 7.0 min.", "Our DFT code, HSE06+SOC single point with band energies, 2 runs (8 atoms, 16 k-points, light settings): 3.4 min (bands at 13 k-points) and 4.3 min (bands at 18 k-points) on 16 vCPUs (AMD EPYC).", "BoltzTraP2, band interpolation and Boltzmann transport (8 atoms, 8 bands, 462 irreducible k-points): 23 s on 4 vCPUs (AMD EPYC).", "BoltzTraP2, band interpolation and search for valleys (8 atoms, 8 bands, 462 irreducible k-points): 21 s on 4 vCPUs (AMD EPYC)."]}}